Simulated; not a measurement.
{"formula": "TaVMn2Ir2Al2", "space_group": "P-4m2", "property": "optical response and colour of a metal", "method": {"name": "r²SCAN", "program": "dft", "known_error": "In our tests on 21 metals, its reflectance near 633 nm missed the measured one by 4 percentage points in the median, but by 19 to 28 in copper, TiN and AuAl₂, and in an earlier test by 38 in VN."}, "notes": ["The spectrum is that of independent particles, without local fields or spin–orbit coupling. The free electrons' damping isn't calculated, but taken as 0.1 eV. The transitions between bands are smeared by 0.1 eV, and their lifetimes, which would smooth peaks and dips, are left out.", "A reflectance is a flat surface's at normal incidence, and the colour is that of its mirror reflection in daylight. They and ε are means over polarisations. The film is free-standing and has that mean ε, and the sunlight is AM1.5G. The sphere is far smaller than the wavelength, and a value for a range is a mean over photon energy."], "caution": "Some of these results are doubtful; see the notes after them.", "structure": {"cell": {"a": 4.228, "c": 5.99}, "sites": [["Ta", "1a", 0, 0, 0], ["V", "1c", 0.5, 0.5, 0.5], ["Mn", "2g", 0, 0.5, 0.2603], ["Ir", "2g", 0, 0.5, 0.7443], ["Al", "1b", 0.5, 0.5, 0], ["Al", "1d", 0, 0, 0.5]], "relaxed_in": "r²SCAN", "starting_structure": "a calculated one from the Open Quantum Materials Database"}, "values": {"unscreened_plasma_energy_of_free_electrons_eV": null, "polarisation_of_plasmon_and_onset": "none, as they are those of the mean ε", "lowest_plasmon_eV": null, "interband_onset_eV": 0.83, "reflectance_percent": {"450 nm": 59, "550 nm": 58, "633 nm": 59, "650 nm": 59}, "permittivity_at_633_nm": {"ε1": 31, "ε2": 36}, "interband_ε2": {"0.5 eV": 0.55, "0.75 eV": 0.77, "1 eV": 2.5, "1.25 eV": 8.5, "1.5 eV": 18, "2 eV": 37, "3 eV": 37, "5 eV": 9.4}, "colour_CIELAB": {"L*": 81, "a*": 2, "b*": -1, "C*": 2}, "sunlight_absorbed_by_an_opaque_piece_percent": 44, "daylight_through_a_10_nm_film_percent": 11, "width_of_hyperbolic_range_eV": 0.0, "absorption_of_a_small_sphere_in_water_um2_per_um3": {"400 to 700 nm": 5.7, "700 to 1350 nm": 0.89}, "mean_interband_ε2_from_800_to_2500_nm": 5.6}, "ground_state": {"method": "r²SCAN", "program": "dft", "energy_above_hull_meV_per_atom": 46, "magnetic_order": "none"}, "notes_on_the_results": {"notes": ["In this method it is a semimetal, whose few free carriers depend on how the Fermi level is smeared. Their plasma energy comes out about 0.7 eV, which is too rough to count as a value, and the plasmon gets none either.", "Up to 8 eV, the mean ε₂ of the transitions between bands has local peaks of 37 at 2.1 eV and 37 at 2.9 eV. It first reaches 1 at 0.83 eV.", "The absorption of a small sphere of it in water has no strong, clear peak between 0.5 and 5 eV, but rises to 56 μm² per μm³ by 5 eV. The sphere's plasmon needs ε₁ near −3.5 and a small ε₂.", "The remaining notes are on the crystal's structure and ground state.", "The ground state's bands, in r²SCAN, touch or overlap only slightly, and that functional can close a real gap."]}, "run_times": {"this_property": ["r²SCAN single point with independent-particle optics (8 atoms, 500 k-points, 113 bands, k·p interpolation between the k-points): 75 s on 4 vCPUs (AMD EPYC)."]}}